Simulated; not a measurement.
{"formula": "La4N2S3", "space_group": "Pnnm", "property": "band gap", "method": {"name": "HSE06, without phonons or spin–orbit coupling, but for the values that name the coupling", "program": "dft", "known_error": "In our tests on 150 semiconductors to which it gave 1 to 4 eV, HSE06 missed the measured gap by 0.3 eV on average, and was up to about 1 eV too narrow in ionic ones."}, "notes": ["Coordinates of k are in the reciprocal axes of the conventional cell."], "structure": {"cell": {"a": 6.723, "b": 15.665, "c": 4.086}, "sites": [["La", "4g", 0.2197, 0.435, 0], ["La", "4g", 0.2716, 0.1556, 0], ["N", "4g", 0.1268, 0.5831, 0], ["S", "2a", 0, 0, 0], ["S", "4g", 0.2894, 0.7984, 0]], "relaxed_in": "r²SCAN", "starting_structure": "a calculated one from the Materials Project"}, "values": {"band_gap_eV": 1.95, "gap_type": "indirect", "valence_top_at": "zone-boundary point k = (0.5, 0, 0.5)", "conduction_bottom_at": "Γ", "least_direct_gap_eV": 2.54, "least_direct_gap_at": "Γ", "band_gap_with_spin_orbit_eV": 1.93}, "ground_state": {"method": "r²SCAN", "program": "dft", "energy_above_hull_meV_per_atom": 0, "band_gap_eV": 1.42, "magnetic_order": "none"}, "notes_on_the_results": {"notes": ["The gap with spin–orbit coupling is HSE06's, less the 0.02 eV that the coupling takes from the gap in r²SCAN on this structure."]}, "run_times": {"this_property": ["HSE06 single point with band energies (18 atoms, 32 k-points, bands at 3 k-points): 2.7 min on 32 vCPUs (AMD EPYC).", "r²SCAN+SOC single point with band energies (18 atoms, 24 k-points, with a search for the band edges): 14 min on 16 vCPUs (AMD EPYC).", "Together these used 5.2 vCPU-hours.", "Of these, the runs added for a study of the band edges with spin–orbit coupling used 3.8 vCPU-hours."]}}